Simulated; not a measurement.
{"formula": "Cs3Rb4Au5O2", "space_group": "Immm", "property": "relaxed structure and formation energy", "method": {"name": "r²SCAN", "program": "our DFT code", "known_error": "On alloys and other crystals with few anions or none in our tests, it missed measured formation enthalpies by 0.05 eV per atom and volumes by 1.5% on average. Its competing phases and elements may have used any of our builds. Put on one zero, their energies agreed within 0.13 meV per atom in nine of ten, but about one magnetic run in fifty ended in another state."}, "notes": ["A learned potential took the relaxation's first steps, and DFT finished it. No distortion of lower symmetry was looked for, except any that an order of spins or orbitals brings, so the crystal may be unstable against one.", "The values with spin–orbit coupling rest on a further run, with no atom moved. All the others leave it out. In our tests on six compounds, our DFT code and VASP differed by 0.01 eV per atom on average in the coupling's effect on the formation energy.", "The hull is built from a list of measured and predicted phases of these elements, in the same method. Most of those were relaxed by a learned potential and then loosely by DFT, which in a few left the potential's cell as it was.", "In our tests the cohesive energies of 22 transition metals missed by 0.4 eV per atom on average, and a compound carries its elements' errors in proportion.", "A label such as Cs1 counts that element's sites, in the structure's order.", "The formation energy is relative to bcc Cs, bcc Rb, fcc Au and O₂ molecules.", "Our list of phases has no other structure of this formula, so none was compared.", "In an intermetallic compound, boride, carbide or silicide of a transition metal, the gap in r²SCAN can be too wide as well as too narrow."], "values": {"formation_energy_eV_per_atom": -0.667, "energy_above_hull_meV_per_atom": 22, "cohesive_energy_eV_per_atom": 2.65, "band_gap_eV": 0.76, "gap_is_direct": false, "least_direct_gap_eV": 0.82, "density_g_per_cm3": 6.21, "volume_Å3_per_atom": 33.54, "magnetic_order": "none", "formation_energy_with_spin_orbit_eV_per_atom": -0.632, "band_gap_with_spin_orbit_eV": 0.67, "least_direct_gap_with_spin_orbit_eV": 0.73, "dimensions_of_bonding": 3, "is_polar": false, "nearest_neighbours_Å": {"Au–O": 2.01, "Rb–O": 2.77, "Cs–O": 2.81, "Rb–Au": 3.45}, "neighbours": {"Cs1": "2 O at 2.81 Å (180° apart), 4 Rb at 3.91 Å and 4 Au at 3.92 Å", "Cs2": "2 O at 2.97 Å (179° apart) and 6 Au (2 at 3.59, 2 at 3.78 and 2 at 3.89 Å)", "Rb": "1 O at 2.77 Å, 7 Au at 3.45 to 4.06 Å, 3 Cs (1 at 3.91 and 2 at 4.06 Å) and 3 Rb (2 at 4.06 and 1 at 4.11 Å)", "Au1": "2 O at 2.01 Å (180° apart)", "Au2": "6 Rb (2 at 3.48 and 4 at 3.65 Å), 2 Au at 3.78 Å and 2 Cs at 3.89 Å", "Au3": "6 Rb (2 at 3.55 and 4 at 4.06 Å), 4 Cs (2 at 3.78 and 2 at 3.92 Å) and 2 Au at 3.78 Å [distorted cuboctahedron]", "O": "1 Au at 2.01 Å, 2 Rb at 2.77 Å and 3 Cs (1 at 2.81 and 2 at 2.97 Å) [OAuRb₂Cs₃ octahedron]"}, "lowest_mixture_of_other_formulas": [{"formula": "Cs6Au4O", "space_group": "P4/mnc", "share_of_atoms": 0.393, "formation_energy_eV_per_atom": -0.594, "structure_is_by_analogy": true}, {"formula": "Rb5Au3O2", "space_group": "Pbam", "share_of_atoms": 0.268, "formation_energy_eV_per_atom": -0.803, "structure_is_from": "the Materials Project"}, {"formula": "Rb2Au3", "space_group": "Immm", "share_of_atoms": 0.179, "formation_energy_eV_per_atom": -0.341, "structure_is_from": "the Materials Project"}, {"formula": "Rb3AuO2", "space_group": "P2_1/c", "share_of_atoms": 0.161, "formation_energy_eV_per_atom": -1.119, "structure_is_by_analogy": true}], "energy_above_that_mixture_meV_per_atom": 22}, "structure": {"cell": {"a": 5.938, "b": 9.626, "c": 16.432}, "sites": [["Cs", "2a", 0, 0, 0], ["Cs", "4h", 0, 0.2105, 0.5], ["Rb", "8l", 0, 0.2863, 0.1685], ["Au", "2d", 0.5, 0, 0.5], ["Au", "4i", 0, 0, 0.2982], ["Au", "4j", 0.5, 0, 0.1554], ["O", "4g", 0, 0.2914, 0]], "relaxed_in": "r²SCAN", "before_relaxation": {"source": "a calculated one, made by putting other elements into a structure from the Materials Project or the Crystallography Open Database and relaxing it with the learned potential PET-OMat", "space_group": "Immm", "cell": {"a": 6.066, "b": 9.756, "c": 17.022}, "sites": [["Cs", "2a", 0, 0, 0], ["Cs", "4h", 0, 0.2106, 0.5], ["Rb", "8l", 0, 0.2871, 0.167], ["Au", "2d", 0.5, 0, 0.5], ["Au", "4i", 0, 0, 0.2996], ["Au", "4j", 0.5, 0, 0.1532], ["O", "4g", 0, 0.292, 0]]}}, "notes_on_the_results": {"notes": ["No moments survive from a start with parallel spins.", "The band gap is indirect, from the zone-boundary point k = (0, 0.5, 0.5) to the zone-boundary point k = (0, 0, 1). The least direct gap lies at the zone-boundary point k = (0, 0, 1). Here k is in the reciprocal axes of the conventional cell."]}, "run_times": {"relaxation_and_ground_state": ["The learned potential PET-MAD, first guess at the structure, which DFT may not use (14 atoms): 15 s on 4 vCPUs (AMD EPYC).", "Our DFT code, r²SCAN single point, 3 runs (14 atoms): from 14 s (24 k-points) to 34 s (96 k-points) on 4 vCPUs (Intel Xeon), summing to 77 s.", "Our DFT code, r²SCAN relaxation (14 atoms, 45 k-points, 5 steps): 9 s on 16 vCPUs (Intel Xeon).", "Our DFT code, r²SCAN single point with band energies (14 atoms, 48 k-points, bands at 63 k-points): 9 s on 16 vCPUs (AMD EPYC).", "Our DFT code, r²SCAN single point with band energies (14 atoms, 48 k-points, bands at 15 k-points): 37 s on 4 vCPUs (Intel Xeon).", "Our DFT code, r²SCAN+SOC single point with band energies (14 atoms, 24 k-points, bands at 10 k-points): 18 s on 16 vCPUs (Intel Xeon).", "Together these used 18 vCPU-minutes."]}}